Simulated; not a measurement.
{"formula": "WMoO6", "space_group": "R3m", "property": "band gap", "method": {"name": "HSE06, without phonons or spin–orbit coupling, but for the values that name the coupling", "program": "dft", "known_error": "In our tests on 25 oxides of early transition metals to which it gave 2 to 4 eV, HSE06 missed the measured gap, mostly an edge of absorption, by 0.4 eV on average, and was usually too wide."}, "notes": ["HSE06's band edges were sought on its k-mesh, at points where the ground state's bands lie at or near their edges, and where its own levels pointed to a narrower gap. So a place that symmetry doesn't fix is usually taken from those bands, and is only rough.", "The change that spin–orbit coupling makes to the gap is from HSE06 made self-consistent with it.", "Coordinates of k are in the reciprocal axes of the conventional cell."], "values": {"band_gap_eV": 3.26, "gap_type": "indirect, but nearly direct", "valence_top_at": "Γ", "conduction_bottom_at": "near k = (0, 0.13, 0.15)", "least_direct_gap_eV": 3.29, "least_direct_gap_at": "near k = (0, 0.12, 0.25)", "band_gap_with_spin_orbit_eV": 3.18, "gap_type_with_spin_orbit": "indirect", "least_direct_gap_with_spin_orbit_eV": 3.21}, "structure": {"cell": {"a": 5.403, "c": 13.37}, "sites": [["W", "3a", 0, 0, 0], ["Mo", "3a", 0, 0, 0.4995], ["O", "9b", 0.1656, 0.8344, 0.6045], ["O", "9b", 0.1663, 0.8337, 0.1048]], "relaxed_in": "r²SCAN", "starting_structure": "a calculated one from the Alexandria database"}, "ground_state": {"method": "r²SCAN", "program": "dft", "energy_above_hull_meV_per_atom": 23, "band_gap_eV": 2.35, "band_gap_with_spin_orbit_eV": 2.26, "magnetic_order": "none"}, "notes_on_the_results": {"notes": ["At their nearest, the two edges' k-points lie 0.19 Å⁻¹ apart.", "The remaining notes are on the crystal's structure and ground state.", "Another structure of this formula, one from our own calculations in space group Pmn2_1, lies 19 meV per atom below the crystal."]}, "run_times": {"this_property": ["HSE06 single point with band energies, 2 runs (8 atoms, bands at 2 k-points): 7 s (3×3×3 k-mesh) and 15 s (108 k-points) on 16 vCPUs (AMD EPYC).", "HSE06+SOC single point with band energies (8 atoms, 3×3×3 k-mesh, bands at 2 k-points): 32 s on 16 vCPUs (AMD EPYC).", "Together these used 14 vCPU-minutes."]}}